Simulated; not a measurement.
{"formula": "Pd3InSb2", "space_group": "P2_1/m", "property": "plasma frequency and Fermi velocity", "method": {"name": "r²SCAN", "program": "The DFT code and BoltzTraP2 26.3.1", "known_error": "In our tests on 28 metals, its plasma frequencies missed the measured ones by 13% in the median and were mostly too high, most of all in the magnets Fe and FeSn, at 1.7 and 2.6 times the measured."}, "notes": ["BoltzTraP2 interpolated the bands from 1850 irreducible k-points. The sums over the Fermi surface are at 300 K, without spin–orbit coupling. The plasma frequency is Drude's, unscreened. All electrons are taken to have one mean free path λ, which isn't calculated. Correlations that make electrons heavier are left out."], "caution": "The crystal's structure or ground state is in some doubt; see the notes after the results.", "structure": {"cell": {"a": 6.239, "b": 3.847, "c": 9.966, "beta": 100.35}, "sites": [["Pd", "2e", 0.0894, 0.25, 0.1746], ["Pd", "2e", 0.2785, 0.25, 0.836], ["Pd", "2e", 0.311, 0.25, 0.507], ["In", "2e", 0.5327, 0.25, 0.2969], ["Sb", "2e", 0.7146, 0.25, 0.9588], ["Sb", "2e", 0.9451, 0.25, 0.628]], "relaxed_in": "r²SCAN", "starting_structure": "a calculated one from the Alexandria database"}, "values": {"plasma_frequency_eV": 4.41, "rms_fermi_velocity_1e5_m_per_s": 6.79, "resistivity_times_mean_free_path_1e-16_ohm_m2": 18.2, "lowest_plasma_frequency_eV": 3.44, "highest_plasma_frequency_eV": 4.93, "resistivity_times_mean_free_path_along_best_axis_1e-16_ohm_m2": 14.5, "resistivity_times_mean_free_path_along_worst_axis_1e-16_ohm_m2": 28.3}, "ground_state": {"method": "r²SCAN", "program": "dft", "energy_above_hull_meV_per_atom": 58, "magnetic_order": "none"}, "notes_on_the_results": {"notes": ["The plasma frequency is 4.93 eV along b, 4.72 at 4° from c and 3.44 at 4° from the normal to the bc plane, with a root mean square of 4.41. On their own k-mesh, these sums have 0.32 states per eV and atom at the Fermi level.", "The resistivity times λ is 14.5 × 10⁻¹⁶ Ω m² along b, 16.6 along c and 28.3 normal to the bc plane, with a harmonic mean of 18.2.", "The remaining notes are on the crystal's structure and ground state.", "The crystal lies 58 meV per atom above another structure of this formula, one from Alexandria in space group Cmcm."]}, "run_times": {"this_property": ["r²SCAN single point with band energies, 8 runs (12 atoms, 180 k-points): from 17 s (bands at 270 k-points) to 54 s (bands at 925 k-points) on 16 vCPUs (Intel Xeon), summing to 4.8 min.", "BoltzTraP2, band interpolation and Boltzmann transport, 4 runs (12 atoms, 7 bands): from 8 s (92 irreducible k-points) to 20 s (1,850 irreducible k-points) on 4 vCPUs (AMD EPYC), summing to 44 s.", "Together these used 81 vCPU-minutes."]}}